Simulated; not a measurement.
{"formula": "BaSrCr2O8", "space_group": "R-3", "property": "Seebeck coefficient against doping and temperature", "of": {"carriers": "holes"}, "method": {"name": "Boltzmann equation at a constant relaxation time, on HSE06's bands with spin–orbit coupling, as our own script fitted them to its levels and r²SCAN's", "program": "The DFT code and BoltzTraP2 26.3.1", "known_error": "In our only tests with gaps over 1 eV in r²SCAN, on three oxides and TiCoSb, whose gaps reach 2.2 eV, it fell short of all 14 measured coefficients, typically by a third."}, "notes": ["BoltzTraP2 interpolated the bands from 103 k-points that symmetry leaves distinct, and misses further points near the edges by about 2 meV.", "Each mass is that of one parabolic band with as many holes and the same conductivity or Seebeck coefficient.", "The values without an axis are for grains of all orientations side by side.", "While one sign of carrier conducts, the coefficient depends on how the relaxation time changes with energy, and not on its length. The second set of values has scattering in proportion to the density of states, which in doped crystals missed measurements by more, nearly always falling short, and sometimes had the wrong sign.", "Doping only moves the Fermi level in the static crystal's bands, which is crude at 10²¹ per cm³. Phonon drag and polarons are left out, and whether the crystal can be so doped or so heated isn't calculated.", "The remaining notes are on the crystal's structure and ground state.", "In a chromate or an alkali metal's vanadate, the gap in r²SCAN can be too wide, as four were by 15 to 23% in our tests."], "caution": "Some of these results are doubtful; see the notes after them.", "structure": {"cell": {"a": 5.318, "c": 22.486}, "sites": [["Ba", "3a", 0, 0, 0], ["Sr", "3b", 0, 0, 0.5], ["Cr", "6c", 0, 0, 0.2553], ["O", "6c", 0, 0, 0.3279], ["O", "18f", 0.021, 0.3977, 0.4342]], "relaxed_in": "r²SCAN", "starting_structure": "a calculated one from the Alexandria database"}, "values": {"net_doping_per_cm3": [1e+18, 1e+19, 1e+20, 1e+21], "seebeck_coefficient_microvolt_per_K": {"300 K": [779, 580, 383, 191], "600 K": [849, 650, 452, 255], "900 K": [885, 686, 488, 290]}, "seebeck_coefficient_with_scattering_by_density_of_states_microvolt_per_K": {"300 K": [713, 515, 318, 133], "600 K": [805, 607, 409, 214], "900 K": [855, 657, 459, 262]}, "seebeck_coefficient_by_axis_microvolt_per_K": {"a": {"300 K": [784, 586, 388, 196], "600 K": [854, 655, 457, 260], "900 K": [888, 690, 492, 294]}, "c": {"300 K": [773, 575, 377, 185], "600 K": [844, 645, 447, 250], "900 K": [880, 682, 484, 286]}}, "conductivity_over_relaxation_time_1e18_per_ohm_m_s": {"300 K": [0.006, 0.06, 0.59, 5.4], "600 K": [0.0036, 0.036, 0.35, 3.3], "900 K": [0.0025, 0.025, 0.25, 2.4]}, "conductivity_over_relaxation_time_by_axis_1e18_per_ohm_m_s": {"a": {"300 K": [0.0045, 0.045, 0.45, 4.2], "600 K": [0.0028, 0.028, 0.28, 2.6], "900 K": [0.002, 0.02, 0.2, 1.9]}, "c": {"300 K": [0.009, 0.09, 0.89, 8.0], "600 K": [0.0051, 0.051, 0.5, 4.7], "900 K": [0.0035, 0.035, 0.35, 3.3]}}, "fermi_level_below_the_valence_band_top_eV": {"300 K": [-0.17, -0.11, -0.05, 0.01], "600 K": [-0.41, -0.3, -0.18, -0.05], "900 K": [-0.67, -0.49, -0.31, -0.13]}, "conductivity_mass_in_electron_masses": {"300 K": [4.7, 4.7, 4.7, 5.2], "600 K": [7.9, 7.9, 8.0, 8.4], "900 K": [11, 11, 11, 12]}, "seebeck_mass_in_electron_masses": {"300 K": [9.1, 9.1, 9.1, 8.9], "600 K": [7.8, 7.8, 7.8, 7.6], "900 K": [6.9, 6.9, 6.9, 6.7]}, "highest_power_factor_over_relaxation_time_1e10_W_per_m_K2_s": {"300 K": 20, "600 K": 22, "900 K": 20}, "doping_at_that_power_factor_per_cm3": {"300 K": 1e+21, "600 K": 1e+21, "900 K": 1e+21}, "seebeck_coefficient_at_that_power_factor_microvolt_per_K": {"300 K": 191, "600 K": 255, "900 K": 290}, "gap_of_these_bands_eV": 4.59}, "ground_state": {"method": "r²SCAN", "program": "dft", "energy_above_hull_meV_per_atom": 47, "magnetic_order": "none"}, "notes_on_the_results": {"notes": ["The bands are r²SCAN's, corrected by a fit to HSE06's own levels at 39 k-points. Near the edges the fit misses a point that is left out of it by about 1 meV, on average.", "The bands have a gap of 4.59 eV, against a gap of 3.41 eV in r²SCAN with spin–orbit coupling.", "Within 0.3 eV of their top, the valence bands have maxima at the zone-boundary point k = (0, 0.5, 1) (3 valleys), at Γ (one valley, 0.01 eV lower), at Γ (one valley, 0.04 eV lower), at a point near k = (0.25, 0.2, 1.48) (6 valleys, 0.10 eV lower) and further off at other points. Here k is in the reciprocal axes of the conventional cell. Valleys with a barrier of under 15 meV between them count as one.", "The highest power factor is sought among the dopings of 10¹⁷ to 10²¹ per cm³ that give the coefficient the carriers' own sign, and leave the Fermi level within 0.5 eV of the gap. At 300, 600 and 900 K it is still rising at one of those limits."]}, "run_times": {"this_property": ["r²SCAN+SOC single point with band energies, 4 runs (12 atoms, 49 k-points): from 8 s (bands at 5 k-points) to 44 s (bands at 93 k-points) on 16 vCPUs (Intel Xeon), summing to 78 s.", "Gaussian-process model of a hybrid's correction to the bands, 3 runs: 1 to 2 s each on 4 vCPUs (AMD EPYC), summing to 4 s.", "HSE06+SOC single point with band energies, 2 runs (12 atoms, 25 k-points, light settings): 65 s (bands at 15 k-points) and 2.7 min (bands at 19 k-points) on 16 vCPUs.", "BoltzTraP2, band interpolation and Boltzmann transport (12 atoms, 11 bands, 103 irreducible k-points): 7 s on 4 vCPUs (AMD EPYC).", "BoltzTraP2, band interpolation and search for valleys (12 atoms, 11 bands, 103 irreducible k-points): 3 s on 4 vCPUs (AMD EPYC).", "Together these used 82 vCPU-minutes."]}}